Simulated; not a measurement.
{"material": "amorphous In₅₄Zn₃₃Ga₁₃ oxide", "family": "amorphous oxide semiconductors", "design": {"base": "In", "second": "Zn", "second_percent": 33, "third": "Ga", "third_percent": 13, "fourth": null, "fourth_percent": 0}, "nominal_atomic_percent": {"Ga": 5.57, "In": 23.13, "O": 57.17, "Zn": 14.13}, "method": "One cell of this glass, which learned potentials quenched from the melt and DFT then relaxed. One cell's values scatter about the glass's. Springs kept the hot anions from pairing. So fast a quench leaves more disorder than a real glass has, and the composition may really crystallise or unmix. VASP then calculated the cells in r²SCAN+rVV10 at one k-point, without spin. A cell counts as relaxed if no force is over 0.15 eV/Å. A learned potential proposes how the ions follow a strain or a field, and directions in which it slides are pinned. That can leave one cell's modulus a fifth too high. The moduli are Voigt's averages, an upper bound. Neighbours are counted within 1.32 times the cation's usual distance to its three nearest anions, and their means are over the cations. The mean bond length averages each kind of bond's median. The formation energy is from the elements' crystals and molecules, whose runs had their own cutoff and k-meshes, with no correction. The electrons' responses are plain r²SCAN's. ε∞ is from our DFT code, by perturbation theory on a 3×3×3 mesh, with the cells as VASP had relaxed them. The ions' part of κ is VASP's, with Born charges from a finite field at one k-point. The spectrum is VASP's, of independent electrons on a 3×3×3 mesh, with the empty bands raised by HSE06's shift. Tauc's line is fitted where α is 30,000 to 200,000 per cm, and no gap is given where it ends well below the cells' lowest transitions. The index is at 633 nm, from our DFT code's ε∞, with that spectrum's dispersion.", "check_against_measurements": {"summary": "Against measurements on dense films and bulk glasses of oxides and oxynitrides, this method's mean error, and its root-mean-square error in a change, were: density 1% low and 5% (45 cases); Young's modulus 18% low and 21% (29 cases); index 1% high and 3% (34 cases); dielectric constant κ 3% low and 37% (76 cases); Tauc gap 13% low and 23% (31 cases, and 1 with no value). Over amorphous materials of all sorts, they were 1% high and 2% for 50 bond lengths, and 1% high and 13% for 53 coordination numbers. No formation energy or thermal conductivity was compared. Those cases had ε∞ from VASP's finite field at one k-point, so the index and κ with our DFT code's ε∞ haven't been compared with measurements.", "properties": {"density": {"bar": "met", "least_change_taken_as_resolved": "12%"}, "Young's modulus": {"bar": "missed, with an error in a change of 21% (23% among films), against a bar of 11% and 64% for predicting no change", "least_change_taken_as_resolved": "26%"}, "refractive index": {"bar": "missed, with an error in a change of 4.1% among films, against a bar of 3.5% and 19% for predicting no change", "least_change_taken_as_resolved": "7%"}, "dielectric constant κ": {"bar": "missed, with an error in a change of 37% (45% among films), against a bar of 15% and 90% for predicting no change", "least_change_taken_as_resolved": "57%"}, "mean bond length": {"bar": "missed, with an error in a change of 2.7% among films, against a bar of 2% and 22% for predicting no change", "least_change_taken_as_resolved": "4%"}, "mean coordination number": {"bar": "missed, with an error in a change of 13% (15% among films), against a bar of 10% and 69% for predicting no change", "least_change_taken_as_resolved": "17%"}}}, "atoms_in_the_cell": {"Ga": 6, "In": 22, "O": 56, "Zn": 14}, "density_g_per_cm3": 6.374, "youngs_modulus_gpa": 95.675, "mean_coordination": 5.024, "mean_bond_length_angstrom": 2.08, "formation_energy_ev_per_atom": -1.723, "static_dielectric_constant": 15.162, "refractive_index": 2.174, "bulk_modulus_gpa": 90.705, "shear_modulus_gpa": 36.126, "electronic_dielectric_constant": 4.428, "hse06_gap_between_levels_at_gamma_ev": 2.292, "failures": [], "structure_from_the_learned_potential": {"cubic_cell_side_angstrom": 10.842, "positions_angstrom": {"Ga": [[9.378, 3.78, 4.764], [1.759, 7.197, 7.587], [3.261, 8.381, 3.303], [5.27, 0.278, 9.695], [7.454, 8.986, 8.679], [3.643, 3.441, 3.512]], "In": [[5.714, 1.263, 1.768], [0.41, 7.068, 0.317], [10.658, 9.56, 8.8], [8.441, 1.578, 9.808], [4.005, 3.289, 6.948], [2.928, 9.775, 0.617], [4.614, 8.864, 7.729], [1.64, 4.106, 9.092], [0.268, 1.006, 0.441], [3.076, 5.906, 1.335], [2.417, 0.88, 8.63], [0.325, 1.579, 6.218], [3.94, 0.515, 5.017], [5.36, 3.398, 9.838], [6.31, 8.868, 3.766], [8.363, 0.702, 3.704], [8.724, 3.447, 2.033], [7.065, 1.0, 6.65], [6.484, 5.726, 7.582], [6.11, 5.207, 1.814], [0.643, 10.693, 3.381], [5.744, 8.137, 0.516]], "O": [[10.031, 0.127, 4.987], [3.487, 7.287, 7.203], [6.321, 10.426, 8.132], [4.447, 9.006, 1.949], [4.432, 1.658, 8.74], [9.241, 7.884, 4.317], [10.422, 3.496, 6.226], [4.506, 9.349, 9.852], [4.919, 6.215, 0.426], [8.035, 2.431, 5.267], [1.73, 2.281, 10.286], [6.564, 1.391, 10.525], [4.188, 0.662, 0.454], [8.666, 1.728, 7.804], [6.971, 3.986, 8.636], [3.547, 6.573, 3.413], [0.385, 7.531, 9.016], [6.27, 7.617, 8.289], [7.583, 4.463, 0.614], [5.462, 4.712, 6.133], [2.137, 7.86, 1.244], [2.92, 3.728, 5.161], [1.927, 2.585, 7.465], [4.828, 3.321, 0.974], [1.662, 5.453, 10.704], [5.247, 4.42, 3.515], [1.565, 8.868, 3.915], [8.541, 5.669, 6.852], [9.658, 2.613, 0.285], [3.391, 10.42, 7.027], [6.918, 7.239, 2.215], [6.322, 7.265, 5.138], [1.831, 0.664, 4.974], [10.082, 5.473, 1.509], [2.417, 3.966, 2.204], [4.174, 1.678, 3.243], [9.799, 0.238, 2.146], [1.525, 10.296, 9.981], [0.304, 5.522, 4.348], [9.608, 10.735, 10.208], [7.042, 10.324, 2.369], [4.366, 9.377, 4.535], [8.953, 9.02, 7.661], [7.355, 10.308, 5.193], [5.291, 1.88, 5.901], [10.281, 2.977, 3.33], [0.689, 8.159, 6.409], [7.22, 2.237, 2.78], [0.7, 0.046, 7.518], [9.82, 8.232, 1.164], [1.8, 0.48, 1.761], [7.366, 9.078, 10.502], [8.137, 4.843, 3.888], [3.827, 4.352, 8.735], [10.136, 4.513, 8.99], [1.2, 5.469, 7.42]], "Zn": [[4.831, 6.043, 4.786], [1.739, 9.749, 6.091], [8.844, 3.708, 7.678], [1.302, 4.59, 5.7], [10.147, 6.145, 7.857], [9.333, 4.699, 10.632], [3.018, 2.287, 0.952], [6.46, 3.442, 4.709], [0.349, 7.421, 4.558], [0.593, 4.53, 2.7], [8.667, 9.781, 1.016], [8.09, 6.469, 5.057], [9.088, 9.315, 5.711], [8.912, 7.044, 2.374]]}}, "structure_relaxed_by_dft": {"cubic_cell_side_angstrom": 10.74, "positions_angstrom": {"Ga": [[9.351, 4.029, 4.663], [1.873, 7.084, 7.489], [3.105, 8.279, 3.212], [5.276, 0.217, 9.589], [7.434, 8.893, 8.611], [3.652, 3.416, 3.494]], "In": [[5.689, 1.272, 1.773], [0.406, 6.957, 0.33], [10.589, 9.405, 8.699], [8.383, 1.586, 9.606], [3.977, 3.264, 6.986], [2.932, 9.637, 0.59], [4.703, 8.733, 7.479], [1.615, 4.036, 9.047], [0.264, 0.951, 0.399], [3.082, 5.784, 1.384], [2.442, 0.812, 8.545], [0.232, 1.561, 6.243], [3.883, 0.549, 5.003], [5.379, 3.371, 9.873], [6.125, 8.826, 3.625], [8.306, 0.694, 3.611], [8.626, 3.404, 1.957], [7.037, 1.082, 6.562], [6.516, 5.586, 7.644], [6.167, 5.254, 1.975], [0.65, 10.687, 3.37], [5.663, 7.977, 0.375]], "O": [[9.878, 0.172, 4.948], [3.57, 7.156, 6.87], [6.312, 10.307, 7.981], [4.445, 8.815, 1.905], [4.434, 1.625, 8.656], [9.09, 7.858, 4.286], [10.408, 3.511, 6.108], [4.412, 9.191, 9.64], [4.91, 6.045, 0.461], [7.942, 2.87, 5.482], [1.725, 2.221, 10.206], [6.548, 1.395, 10.421], [4.212, 0.566, 0.444], [8.797, 1.545, 7.62], [7.006, 3.754, 8.552], [3.376, 6.482, 3.478], [0.512, 7.424, 8.945], [6.245, 7.465, 8.377], [7.417, 4.413, 0.555], [5.368, 4.754, 6.199], [2.106, 7.774, 1.331], [2.958, 3.695, 5.159], [1.916, 2.537, 7.441], [4.762, 3.22, 1.078], [1.689, 5.389, 10.635], [5.18, 4.48, 3.574], [1.445, 8.815, 3.915], [8.478, 5.677, 6.733], [9.561, 2.57, 0.242], [3.389, 10.27, 6.935], [6.849, 7.271, 2.169], [6.116, 7.376, 5.174], [1.784, 0.739, 4.953], [9.978, 5.328, 1.43], [2.376, 3.888, 2.219], [4.148, 1.642, 3.231], [9.737, 0.208, 2.086], [1.509, 10.157, 9.904], [0.18, 5.42, 4.297], [9.498, 10.598, 10.053], [6.972, 10.285, 2.315], [4.204, 9.324, 4.425], [8.904, 8.799, 7.566], [7.22, 10.3, 5.111], [5.255, 1.918, 5.858], [10.113, 2.919, 3.314], [0.709, 8.001, 6.371], [7.156, 2.276, 2.892], [0.735, 10.715, 7.423], [9.627, 8.051, 1.086], [1.827, 0.483, 1.741], [7.201, 9.135, 10.403], [8.1, 5.067, 3.634], [3.85, 4.332, 8.772], [10.035, 4.455, 8.826], [1.294, 5.374, 7.354]], "Zn": [[4.534, 6.144, 5.04], [1.726, 9.62, 5.968], [8.784, 3.608, 7.395], [1.333, 4.522, 5.616], [10.118, 6.108, 7.716], [9.162, 4.637, 10.429], [2.981, 2.174, 1.003], [6.303, 3.509, 4.79], [0.257, 7.341, 4.54], [0.574, 4.417, 2.615], [8.57, 9.663, 0.994], [7.837, 6.53, 5.047], [8.919, 9.273, 5.656], [8.832, 6.876, 2.424]]}}, "run_times": ["r²SCAN response to a field in our DFT code, 4 runs (98 to 103 atoms): 27 to 31 s each on one H100."]}